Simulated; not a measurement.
{"formula": "Na3SrEu2BiSb2", "space_group": "Amm2", "property": "Mössbauer parameters", "of": {"nucleus": "151Eu"}, "method": {"name": "r²SCAN+rVV10", "program": "dft", "known_error": "In our tests its isomer shifts missed 26 measured ones by 1.3 mm/s on average, of a range of 14."}, "notes": ["The parameters are for atoms at rest. Velocities are for the γ ray of 21.54 keV. The coupling is eQVzz, for the ground level's tabulated quadrupole moment Q of +903 mb (Stone, IAEA, INDC(NDS)-0833, 2021).", "The isomer shift is against EuF₃, from the density at the nucleus by a straight line that is fitted to the measured shifts of 26 sites. It spreads the shifts of Eu(II) about half as widely again as they are measured. For Eu(III) it has held only in oxides and a fluoride. Beside Cl and Br, r²SCAN left that ion partly divalent, and its shift 4 mm/s too low. We haven't compared this nucleus's calculated couplings with measured ones.", "Spin–orbit coupling is left out, which can move the gradients at and beside Eu, Bi and Sb. In our tests it moved some heavy elements' by next to nothing, and Bi's in Bi₂Se₃ by over half.", "The gradients are those of the magnetic state, whose order, uneven filling of the orbitals or slight distortion can give a site a gradient or an asymmetry that the structure's symmetry forbids.", "The remaining notes are on the crystal's structure and ground state.", "r²SCAN can make the volume of a compound of divalent Eu 5% too small.", "r²SCAN puts europium's filled 4f states too high, so the real gap may be much wider than r²SCAN's.", "The ground state's two gaps alone don't show whether spin–orbit coupling has inverted the bands.", "With spin–orbit coupling a gap in r²SCAN+rVV10 is usually too narrow, unless the bands are inverted, so it needn't be nearer the real one than the gap without.", "r²SCAN+rVV10 can choose the wrong magnetic order, or give one to a crystal that really has none."], "caution": "The crystal's structure or ground state is in some doubt; see the notes after the results.", "values": {"sites": {"Eu": {"isomer_shift_mm_per_s": -11.7, "quadrupole_coupling_mm_per_s": 13.81, "Vzz_1e21_V_per_m2": 11.0, "asymmetry": 0.05, "Vzz_axis": "towards a neighbouring Bi"}}}, "structure": {"cell": {"a": 4.834, "b": 14.19, "c": 8.126}, "sites": [["Na", "2a", 0, 0, 0], ["Na", "4d", 0, 0.122, 0.3667], ["Sr", "2b", 0.5, 0, 0.6695], ["Eu", "4e", 0.5, 0.2109, 0.0356], ["Bi", "2b", 0.5, 0, 0.2408], ["Sb", "4d", 0, 0.1686, 0.7465]], "relaxed_in": "r²SCAN+rVV10", "starting_structure": "a calculated one from the Open Quantum Materials Database"}, "ground_state": {"method": "r²SCAN+rVV10", "program": "dft", "energy_above_hull_meV_per_atom": 3, "magnetic_order": "antiferromagnetic", "kind_of_order_is_decided_in_this_method": false}, "notes_on_the_results": {"notes": ["No hyperfine field is given, since in our tests at Eu and Gd its contact part was 3 to 8 times the whole measured field.", "The remaining notes are on the crystal's structure and ground state.", "The magnetic order is undecided, since the lowest states are too close to rank with confidence."]}, "run_times": {"this_property": ["r²SCAN+rVV10 single point with electric field gradients (18 atoms, 162 k-points, spin-polarised): 2.0 min on 16 vCPUs (Intel Xeon)."]}}